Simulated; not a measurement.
{"formula": "Hf2ZrN4", "space_group": "Cmcm", "property": "lattice thermal conductivity", "of": {"temperature_K": 300}, "method": {"name": "the phonons' Boltzmann equation with three-phonon, four-phonon and isotope scattering, and wave-like tunnelling between branches, on forces from r²SCAN", "program": "The DFT code, phono3py 4.13 and FourPhonon 1.3, with our own scripts for the force constants", "known_error": "In our test of r²SCAN near 300 K on 44 crystals that are bonded in three dimensions, it lay typically 13% above single crystals' measured values and 50% above polycrystals', and one in ten was off by a factor of 2."}, "notes": ["Hf and Zr are ordered here on sites with like surroundings, over which a real sample may mix them at random. The conductivity is the ordered model's. Scattering by disorder is left out, so the disordered alloy's may be several times lower, above all where it mixes unlike masses.", "The conductivity is a mean over directions, for the perfect lattice as it is at 0 K, whether or not that survives to this temperature.", "The force constants were fitted to the forces in 100 randomly displaced supercells, with Born charges found by perturbation theory with r²SCAN.", "The strongest bonds set the cubic forces' share, which says little of a loosely held atom.", "The carriers' medians are weighted by the heat that each mode carries, and that of the free path needn't be the product of the other two. These medians follow whichever modes still carry the heat, so more scattering can raise them.", "The carriers' speed along a direction is only its part that way, and the figures that name no direction are of the mean.", "Branches are counted from the lowest at each wavevector.", "The phonons' mesh has 650 wavevectors, and a listed mode's share of the heat is that of all its equivalent wavevectors together. The modes nearest Γ also stand for the longer waves that the mesh misses, so their shares, and those of the lowest frequencies, depend on the mesh.", "Tunnelling between branches is in the conductivity, and is left out of the shares of the heat and of the medians.", "Wavevectors q are in the reciprocal axes of the conventional cell.", "The values leave out spin–orbit coupling."], "caution": "The crystal's structure or ground state is in some doubt; see the notes after the results.", "structure": {"cell": {"a": 3.105, "b": 10.362, "c": 10.425}, "sites": [["Hf", "8f", 0, 0.3684, 0.0726], ["Zr", "4c", 0, 0.1151, 0.25], ["N", "4a", 0, 0, 0], ["N", "4c", 0, 0.4726, 0.25], ["N", "8f", 0, 0.27, 0.6205]], "relaxed_in": "r²SCAN", "starting_structure": "a calculated one from the Open Quantum Materials Database"}, "values": {"conductivity_W_per_m_K": 13, "conductivity_by_axis_W_per_m_K": {"a": 20, "b": 9.9, "c": 8.4}, "isotopically_pure_conductivity_W_per_m_K": 13, "conductivity_in_100_nm_grains_W_per_m_K": 9.1, "conductivity_by_axis_within_one_100_nm_grain_W_per_m_K": {"a": 16, "b": 5.8, "c": 5.6}, "frequency_below_which_heat_is_carried_in_100_nm_grains_cm-1": {"50%": 120, "90%": 258}, "percent_of_heat_by_the_lowest_three_branches_in_100_nm_grains": 26, "lattice_thermal_diffusivity_mm2_per_s": 4.9, "isochoric_heat_capacity_MJ_per_m3_K": 2.63, "heat_carriers": {"median_free_path_nm": 19, "median_speed_km_per_s": 2.9, "median_lifetime_ps": 7.0, "percent_of_heat_capacity_that_carries_half_the_heat": 3.7}, "heat_carriers_along_the_best_direction": {"median_speed_km_per_s": 2.8, "median_lifetime_ps": 6.1, "percent_of_heat_capacity_that_carries_half_the_heat": 3.6}, "heat_carriers_along_the_worst_direction": {"median_speed_km_per_s": 1.9, "median_lifetime_ps": 11, "percent_of_heat_capacity_that_carries_half_the_heat": 0.83}, "frequency_below_which_heat_is_carried_cm-1": {"50%": 97, "90%": 231}, "percent_of_heat_by_frequency_cm-1": {"0 to 50": 21, "50 to 100": 30, "100 to 150": 23, "150 to 200": 11, "200 to 250": 7, "250 to 300": 3, "over 300": 5}, "percent_of_heat_by_branch": {"1": 11, "2": 15, "3": 12, "4": 9, "5": 6, "6": 4, "7 to 42": 42}, "modes_that_carry_the_most_heat": [{"branch": 3, "at": "q = (0, 1/5, 0)", "equivalent_wavevectors": 2, "frequency_cm-1": 45, "speed_km_per_s": 6.9, "lifetime_ps": 99, "percent_of_heat": 4.8}, {"branch": 3, "at": "q = (0, 0, 1/5)", "equivalent_wavevectors": 2, "frequency_cm-1": 38, "speed_km_per_s": 5.7, "lifetime_ps": 69, "percent_of_heat": 2.3}, {"branch": 2, "at": "q = (1/13, 1/5, 0)", "equivalent_wavevectors": 4, "frequency_cm-1": 45, "speed_km_per_s": 4.3, "lifetime_ps": 48, "percent_of_heat": 1.9}, {"branch": 2, "at": "q = (0, 1/5, 1/5)", "equivalent_wavevectors": 4, "frequency_cm-1": 31, "speed_km_per_s": 3.2, "lifetime_ps": 92, "percent_of_heat": 1.8}, {"branch": 2, "at": "q = (1/13, 0, 1/5)", "equivalent_wavevectors": 4, "frequency_cm-1": 40, "speed_km_per_s": 4.0, "lifetime_ps": 46, "percent_of_heat": 1.6}, {"branch": 4, "at": "q = (1/13, 0, 0)", "equivalent_wavevectors": 2, "frequency_cm-1": 61, "speed_km_per_s": 7.0, "lifetime_ps": 22, "percent_of_heat": 1.5}, {"branch": 2, "at": "q = (1/13, 1/5, 1/5)", "equivalent_wavevectors": 8, "frequency_cm-1": 53, "speed_km_per_s": 3.7, "lifetime_ps": 29, "percent_of_heat": 1.5}, {"branch": 4, "at": "q = (1/13, 0, 1/5)", "equivalent_wavevectors": 4, "frequency_cm-1": 66, "speed_km_per_s": 6.2, "lifetime_ps": 18, "percent_of_heat": 1.5}], "heat_capacity_weighted_anharmonic_linewidth_percent_of_frequency": 1.7, "cubic_forces_at_classical_thermal_displacements_percent_of_harmonic": 12, "four_phonon_percent_of_heat_carrying_phonons_scattering": 10, "tunnelling_percent_of_conductivity": 4}, "ground_state": {"method": "r²SCAN", "program": "dft", "energy_above_hull_meV_per_atom": 0, "magnetic_order": "none"}, "notes_on_the_results": {"notes": ["The conductivity would be 12% higher without four-phonon scattering, and 3% lower in the relaxation-time approximation.", "Our own correction for the longest sound waves, which phono3py's mesh samples poorly, gives 9% of the conductivity.", "The grains' walls are taken to scatter every phonon. The conductivity in grains includes 0.49 W/(m K) of tunnelling, which was calculated again with the walls' scattering added to the modes' widths. The values by axis within one grain include tunnelling.", "Tunnelling isn't calculated again for the mean values without four-phonon scattering and with one isotope of each element, but is held at 0.48 W/(m K).", "By the fitted force constants, the lowest optical mode at Γ is 48 cm⁻¹, moving the atoms mostly along a, with 95% of its kinetic energy on Hf; and the lowest mode of the waves that double the cell, at q = (0, 0, 1/2), is 37 cm⁻¹, moving the atoms mostly along a, with 84% of its kinetic energy on Hf. Under 40 cm⁻¹ the fit can be off by tens of cm⁻¹, and can hide a weak instability. A mode can be low because its atoms are heavy, so these shares needn't show which atom is held most loosely.", "A separate calculation of its harmonic spectrum, by frozen waves, found no imaginary mode at its own wavevectors.", "The remaining notes are on the crystal's structure and ground state.", "In r²SCAN, a gap as narrow as this crystal's is often half the real one, or less."]}, "run_times": {"this_property": ["Drawing of randomly displaced supercells: 2 s on 4 vCPUs (AMD EPYC).", "r²SCAN single point, 65 runs: from 56 s (42 atoms, 48 k-points) to 6.8 min (70 atoms, 48 k-points) on 4 vCPUs, summing to 3.0 h.", "r²SCAN single point, 35 runs: from 18 s (42 atoms, 45 k-points) to 1.9 min (70 atoms, 45 k-points) on 16 vCPUs, summing to 25 min.", "r²SCAN single point, 4 runs: from 4 s (56 atoms, 36 k-points) to 5 s (70 atoms, 45 k-points) on one H100 GPU, summing to 17 s.", "r²SCAN DFPT permittivity and Born charges with their ground state (14 atoms, 240 k-points, further k-points of its own for the field's response): 4.7 min on 4 vCPUs (Intel Xeon 6975P-C).", "phono3py and FourPhonon, phonon Boltzmann transport with three-phonon scattering and randomly sampled four-phonon processes, after a fit of force constants to given forces (14 atoms, 650 three-phonon q-points): 4.9 min on 16 vCPUs (AMD EPYC).", "Together these used 20 vCPU-hours and 17 s of an H100."]}}